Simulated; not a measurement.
{"material": "Cd₀.₈₁₂₅Mg₀.₁₈₇₅S₀.₉₃₇₅Te₀.₀₆₂₅/InP on InP(110)", "family": "junctions between semiconductors of different families", "design": {"substrate": "InP", "face": "110", "first": "Cd0.8125Mg0.1875S0.9375Te0.0625", "second": "InP"}, "junction": "Cd₀.₈₁₂₅Mg₀.₁₈₇₅S₀.₉₃₇₅Te₀.₀₆₂₅/InP on InP(110)", "substrate": "InP", "face": "110", "method": "VASP. Each layer is strained to the substrate's lattice and relaxed in r²SCAN+rVV10. Its band edges are HSE06's, plus the shift that spin–orbit coupling gives the valence edge in r²SCAN. A superlattice of the two, relaxed in r²SCAN, lines them up. An alloy's conduction edge is the centre of its lowest unfolded valley. Its valence edge comes from the centre of its cell's three top levels, split again by the standard three-band formula, with its parents' calculated splitting under this strain and the cell's own strength of spin–orbit coupling.", "check_against_measurements": {"summary": "Against 14 measured junctions between families, the barrier for holes missed by 0.38 eV on average and by up to 0.75. Ten have germanium or its tin alloy as one side, six of them from one laboratory, and all ten steps came out too large in size. Only two join a III–V to a II–VI, and both came out about 0.2 eV too small. The other two, with silicon and copper chloride, came out 0.6 eV too small, and silicon-rich layers were left out of these rules after that was seen. Ten were measured on (001), where the offset depends on the interface's make-up, and all were calculated on (110). Barriers for electrons missed by 0.34 on average, their changes were no better than predicting none, and the gaps weren't scored.", "properties": {"barrier for holes": {"bar": "missed, with values 0.38 eV off on average against a bar of 0.34, though its error in a change is 0.17 where predicting no change has 0.49", "least_change_taken_as_resolved": "0.65 eV"}}, "failed": {"barrier for electrons": "an error in a change of 0.34 eV, against a bar of 0.17 and 0.33 for predicting no change"}}, "limits": "The atoms are at rest and the interfaces abrupt. Each layer is taken as coherent and uniform, whether or not it could be grown so. This method's gaps are mostly too small, by up to about 0.3 eV in cubic III–V compounds, 0.5 in cubic II–VI ones and 0.9 in ZnO, so it can close a narrow gap that is really open. Real interfaces between families mix and dope each other, which is left out. Against the centre of the top levels in cells of 256 atoms, in r²SCAN without spin–orbit coupling, an alloy's valence edge was mostly within 0.04 eV, but up to 0.12 too low in alloys of very unlike anions, whose highest, partly localised level lay up to 0.18 above it. The small cell also mixes the valleys, so the conduction edge can lie 0.3 eV above the cell's lowest level, and is then uncertain by about 0.1.", "definition": "A barrier is the step in energy that a carrier meets in passing from the first layer into the second, as the mean of the superlattice's two interfaces. For electrons it is the second layer's conduction edge less the first's, and for holes the first layer's valence edge less the second's.", "barriers_eV": {"HSE06": {"electrons": 0.033, "holes": -0.835}, "HSE06 with spin–orbit coupling": {"electrons": 0.033, "holes": -0.768}}, "alignment_as_calculated": "of type II, with electrons in the first layer and holes in the second, whose edges lie 1.35 eV apart, though its smaller barrier is near enough to zero for the method's error to change the type", "first_layer": {"material": "Cd0.8125Mg0.1875S0.9375Te0.0625", "cell": "one special quasirandom structure of 32 atoms", "unstrained_a_by_Vegards_law_A": 5.865, "mean_strain_in_plane_percent": 0.34, "strain_along_growth_axis_percent": -0.41, "mean_tensile_stress_in_plane_GPa": 0.4, "mean_bond_lengths_A": {"Cd–S": 2.547, "Cd–Te": 2.755, "Mg–S": 2.456, "Mg–Te": 2.721}, "band_gap_eV": {"HSE06": 2.213, "HSE06 with spin–orbit coupling": 2.119}, "HSE06_valleys_above_conduction_edge_eV": {"Γ": [0.0], "L": [1.8, 1.79, 1.82, 1.82], "X": [2.01, 2.01, 2.01], "Δ": [2.14, 2.14, 2.12]}, "splitting_of_top_two_valence_bands_from_its_parents_under_this_strain_eV": 0.02, "small_cells_own_highest_level_above_the_valence_edge_eV": 0.068, "structure_before_relaxing": {"cell_A": [[8.323, 0.0, 0.0], [0.0, 11.77, 0.0], [0.0, 0.0, 8.277]], "symbols": ["Cd", "S", "Cd", "S", "Cd", "S", "Cd", "S", "Cd", "S", "Cd", "S", "Mg", "Te", "Cd", "S", "Cd", "S", "Cd", "S", "Mg", "S", "Cd", "S", "Cd", "S", "Cd", "S", "Mg", "S", "Cd", "S"], "positions_A": [[0.0, 0.0, 1.035], [0.0, 1.471, 3.104], [2.081, 2.942, 3.104], [2.081, 4.414, 1.035], [0.0, 0.0, 5.173], [0.0, 1.471, 7.243], [2.081, 2.942, 7.243], [2.081, 4.414, 5.173], [0.0, 5.885, 1.035], [0.0, 7.356, 3.104], [2.081, 8.828, 3.104], [2.081, 10.299, 1.035], [0.0, 5.885, 5.173], [0.0, 7.356, 7.243], [2.081, 8.828, 7.243], [2.081, 10.299, 5.173], [4.161, 0.0, 1.035], [4.161, 1.471, 3.104], [6.242, 2.942, 3.104], [6.242, 4.414, 1.035], [4.161, 0.0, 5.173], [4.161, 1.471, 7.243], [6.242, 2.942, 7.243], [6.242, 4.414, 5.173], [4.161, 5.885, 1.035], [4.161, 7.356, 3.104], [6.242, 8.828, 3.104], [6.242, 10.299, 1.035], [4.161, 5.885, 5.173], [4.161, 7.356, 7.243], [6.242, 8.828, 7.243], [6.242, 10.299, 5.173]]}, "structure_after_relaxing": {"cell_A": [[8.323, 0.0, 0.0], [0.0, 11.77, 0.0], [0.0, 0.0, 8.261]], "symbols": ["Cd", "S", "Cd", "S", "Cd", "S", "Cd", "S", "Cd", "S", "Cd", "S", "Mg", "Te", "Cd", "S", "Cd", "S", "Cd", "S", "Mg", "S", "Cd", "S", "Cd", "S", "Cd", "S", "Mg", "S", "Cd", "S"], "positions_A": [[0.0, -0.003, 1.028], [0.0, 1.483, 3.102], [2.109, 2.907, 3.127], [2.122, 4.358, 1.05], [0.0, -0.016, 5.162], [0.0, 1.486, 7.219], [2.09, 2.948, 7.192], [2.109, 4.473, 5.138], [0.0, 5.754, 1.169], [-0.0, 7.332, 3.162], [2.095, 8.801, 3.123], [2.108, 10.333, 1.077], [-0.0, 5.725, 4.991], [-0.0, 7.341, 7.179], [2.234, 8.954, 7.213], [2.16, 10.396, 5.124], [4.161, 0.064, 1.05], [4.161, 1.437, 3.176], [6.214, 2.907, 3.127], [6.201, 4.358, 1.05], [4.161, 0.029, 5.16], [4.161, 1.447, 7.166], [6.233, 2.948, 7.192], [6.213, 4.473, 5.137], [4.161, 5.898, 1.033], [4.161, 7.301, 3.161], [6.227, 8.801, 3.123], [6.214, 10.333, 1.077], [4.161, 5.861, 5.161], [4.161, 7.299, 7.166], [6.089, 8.954, 7.213], [6.163, 10.396, 5.124]]}}, "second_layer": {"material": "InP", "cell": "four atoms", "unstrained_a_by_Vegards_law_A": 5.885, "mean_strain_in_plane_percent": 0.0, "strain_along_growth_axis_percent": -0.0, "mean_tensile_stress_in_plane_GPa": -0.0, "mean_bond_lengths_A": {"In–P": 2.548}, "band_gap_eV": {"HSE06": 1.411, "HSE06 with spin–orbit coupling": 1.384}, "HSE06_valleys_above_conduction_edge_eV": {"Γ": [0.0], "L": [0.81, 0.81, 0.81, 0.81], "X": [0.97, 0.97, 0.97], "Δ": [1.04, 1.04, 1.04]}, "r2SCAN_splitting_of_top_two_valence_bands_eV": 0.0, "structure_before_relaxing": {"cell_A": [[4.161, 0.0, 0.0], [0.0, 5.885, 0.0], [0.0, 0.0, 4.161]], "symbols": ["In", "P", "In", "P"], "positions_A": [[0.0, 0.0, 1.04], [0.0, 1.471, 3.121], [2.081, 2.942, 3.121], [2.081, 4.414, 1.04]]}, "structure_after_relaxing": {"cell_A": [[4.161, 0.0, 0.0], [0.0, 5.885, 0.0], [0.0, 0.0, 4.161]], "symbols": ["In", "P", "In", "P"], "positions_A": [[0.0, 0.0, 1.04], [0.0, 1.471, 3.121], [2.081, 2.942, 3.121], [2.081, 4.414, 1.04]]}}, "superlattice_before_relaxing": {"cell_A": [[8.323, 0.0, 0.0], [0.0, 11.77, 0.0], [0.0, 0.0, 33.167]], "symbols": ["Cd", "S", "Cd", "S", "Cd", "S", "Cd", "S", "Cd", "S", "Cd", "S", "Mg", "Te", "Cd", "S", "Cd", "S", "Cd", "S", "Mg", "S", "Cd", "S", "Cd", "S", "Cd", "S", "Mg", "S", "Cd", "S", "Cd", "S", "Cd", "S", "Cd", "S", "Cd", "S", "Cd", "S", "Cd", "S", "Mg", "Te", "Cd", "S", "Cd", "S", "Cd", "S", "Mg", "S", "Cd", "S", "Cd", "S", "Cd", "S", "Mg", "S", "Cd", "S", "In", "P", "In", "P", "In", "P", "In", "P", "In", "P", "In", "P", "In", "P", "In", "P", "In", "P", "In", "P", "In", "P", "In", "P", "In", "P", "In", "P", "In", "P", "In", "P", "In", "P", "In", "P", "In", "P", "In", "P", "In", "P", "In", "P", "In", "P", "In", "P", "In", "P", "In", "P", "In", "P", "In", "P", "In", "P", "In", "P", "In", "P", "In", "P"], "positions_A": [[0.0, 11.767, 1.028], [0.0, 1.483, 3.102], [2.109, 2.907, 3.127], [2.122, 4.358, 1.05], [0.0, 11.754, 5.162], [0.0, 1.486, 7.219], [2.09, 2.948, 7.192], [2.109, 4.473, 5.138], [0.0, 5.754, 1.169], [8.323, 7.332, 3.162], [2.095, 8.801, 3.123], [2.108, 10.333, 1.077], [8.322, 5.725, 4.991], [8.323, 7.341, 7.179], [2.234, 8.954, 7.213], [2.16, 10.396, 5.124], [4.161, 0.064, 1.05], [4.161, 1.437, 3.176], [6.214, 2.907, 3.127], [6.201, 4.358, 1.05], [4.161, 0.029, 5.16], [4.161, 1.447, 7.166], [6.233, 2.948, 7.192], [6.213, 4.473, 5.137], [4.161, 5.898, 1.033], [4.161, 7.301, 3.161], [6.227, 8.801, 3.123], [6.214, 10.333, 1.077], [4.161, 5.861, 5.161], [4.161, 7.299, 7.166], [6.089, 8.954, 7.213], [6.163, 10.396, 5.124], [0.0, 11.767, 9.289], [0.0, 1.483, 11.362], [2.109, 2.907, 11.388], [2.122, 4.358, 9.31], [0.0, 11.754, 13.423], [0.0, 1.486, 15.48], [2.09, 2.948, 15.453], [2.109, 4.473, 13.398], [0.0, 5.754, 9.43], [8.323, 7.332, 11.422], [2.095, 8.801, 11.384], [2.108, 10.333, 9.337], [8.322, 5.725, 13.252], [8.323, 7.341, 15.44], [2.234, 8.954, 15.473], [2.16, 10.396, 13.384], [4.161, 0.064, 9.311], [4.161, 1.437, 11.436], [6.214, 2.907, 11.388], [6.201, 4.358, 9.31], [4.161, 0.029, 13.421], [4.161, 1.447, 15.427], [6.233, 2.948, 15.453], [6.213, 4.473, 13.398], [4.161, 5.898, 9.293], [4.161, 7.301, 11.422], [6.227, 8.801, 11.384], [6.214, 10.333, 9.337], [4.161, 5.861, 13.422], [4.161, 7.299, 15.426], [6.089, 8.954, 15.473], [6.163, 10.396, 13.384], [0.0, 0.0, 17.562], [0.0, 1.471, 19.642], [2.081, 2.942, 19.642], [2.081, 4.414, 17.562], [0.0, 0.0, 21.723], [0.0, 1.471, 23.804], [2.081, 2.942, 23.804], [2.081, 4.414, 21.723], [0.0, 0.0, 25.884], [0.0, 1.471, 27.965], [2.081, 2.942, 27.965], [2.081, 4.414, 25.884], [0.0, 0.0, 30.046], [0.0, 1.471, 32.126], [2.081, 2.942, 32.126], [2.081, 4.414, 30.046], [0.0, 5.885, 17.562], [0.0, 7.356, 19.642], [2.081, 8.828, 19.642], [2.081, 10.299, 17.562], [0.0, 5.885, 21.723], [0.0, 7.356, 23.804], [2.081, 8.828, 23.804], [2.081, 10.299, 21.723], [0.0, 5.885, 25.884], [0.0, 7.356, 27.965], [2.081, 8.828, 27.965], [2.081, 10.299, 25.884], [0.0, 5.885, 30.046], [0.0, 7.356, 32.126], [2.081, 8.828, 32.126], [2.081, 10.299, 30.046], [4.161, 0.0, 17.562], [4.161, 1.471, 19.642], [6.242, 2.942, 19.642], [6.242, 4.414, 17.562], [4.161, 0.0, 21.723], [4.161, 1.471, 23.804], [6.242, 2.942, 23.804], [6.242, 4.414, 21.723], [4.161, 0.0, 25.884], [4.161, 1.471, 27.965], [6.242, 2.942, 27.965], [6.242, 4.414, 25.884], [4.161, 0.0, 30.046], [4.161, 1.471, 32.126], [6.242, 2.942, 32.126], [6.242, 4.414, 30.046], [4.161, 5.885, 17.562], [4.161, 7.356, 19.642], [6.242, 8.828, 19.642], [6.242, 10.299, 17.562], [4.161, 5.885, 21.723], [4.161, 7.356, 23.804], [6.242, 8.828, 23.804], [6.242, 10.299, 21.723], [4.161, 5.885, 25.884], [4.161, 7.356, 27.965], [6.242, 8.828, 27.965], [6.242, 10.299, 25.884], [4.161, 5.885, 30.046], [4.161, 7.356, 32.126], [6.242, 8.828, 32.126], [6.242, 10.299, 30.046]]}, "superlattice_after_relaxing": {"cell_A": [[8.323, 0.0, 0.0], [0.0, 11.77, 0.0], [0.0, 0.0, 33.167]], "symbols": ["Cd", "S", "Cd", "S", "Cd", "S", "Cd", "S", "Cd", "S", "Cd", "S", "Mg", "Te", "Cd", "S", "Cd", "S", "Cd", "S", "Mg", "S", "Cd", "S", "Cd", "S", "Cd", "S", "Mg", "S", "Cd", "S", "Cd", "S", "Cd", "S", "Cd", "S", "Cd", "S", "Cd", "S", "Cd", "S", "Mg", "Te", "Cd", "S", "Cd", "S", "Cd", "S", "Mg", "S", "Cd", "S", "Cd", "S", "Cd", "S", "Mg", "S", "Cd", "S", "In", "P", "In", "P", "In", "P", "In", "P", "In", "P", "In", "P", "In", "P", "In", "P", "In", "P", "In", "P", "In", "P", "In", "P", "In", "P", "In", "P", "In", "P", "In", "P", "In", "P", "In", "P", "In", "P", "In", "P", "In", "P", "In", "P", "In", "P", "In", "P", "In", "P", "In", "P", "In", "P", "In", "P", "In", "P", "In", "P", "In", "P", "In", "P"], "positions_A": [[0.0, 11.734, 0.988], [0.0, 1.387, 3.114], [2.106, 2.812, 3.092], [2.083, 4.342, 1.038], [0.0, 11.66, 5.171], [-0.0, 1.396, 7.222], [2.091, 2.857, 7.175], [2.117, 4.37, 5.11], [-0.0, 5.869, 0.945], [8.323, 7.216, 3.121], [2.09, 8.683, 3.144], [2.077, 10.197, 1.065], [8.323, 5.594, 4.932], [8.323, 7.228, 7.119], [2.227, 8.854, 7.194], [2.166, 10.312, 5.111], [4.161, -0.047, 0.993], [4.161, 1.333, 3.146], [6.216, 2.812, 3.092], [6.239, 4.342, 1.038], [4.161, -0.047, 5.144], [4.161, 1.352, 7.155], [6.232, 2.857, 7.175], [6.206, 4.37, 5.11], [4.161, 5.879, 1.007], [4.161, 7.199, 3.202], [6.232, 8.683, 3.144], [6.246, 10.197, 1.065], [4.161, 5.763, 5.175], [4.161, 7.202, 7.167], [6.096, 8.854, 7.194], [6.156, 10.312, 5.111], [-0.0, 11.676, 9.291], [0.0, 1.389, 11.367], [2.107, 2.814, 11.37], [2.119, 4.267, 9.293], [0.0, 11.647, 13.422], [-0.0, 1.43, 15.466], [2.091, 2.956, 15.52], [2.115, 4.381, 13.375], [-0.0, 5.672, 9.394], [8.323, 7.229, 11.407], [2.092, 8.706, 11.366], [2.106, 10.235, 9.316], [8.323, 5.599, 13.218], [8.323, 7.303, 15.364], [2.244, 8.945, 15.511], [2.169, 10.31, 13.354], [4.161, -0.034, 9.302], [4.161, 1.345, 11.428], [6.216, 2.814, 11.37], [6.204, 4.267, 9.293], [4.161, -0.052, 13.414], [4.161, 1.39, 15.43], [6.231, 2.956, 15.52], [6.208, 4.381, 13.375], [4.161, 5.801, 9.294], [4.161, 7.21, 11.419], [6.231, 8.706, 11.366], [6.217, 10.235, 9.316], [4.161, 5.77, 13.405], [4.161, 7.224, 15.417], [6.079, 8.945, 15.511], [6.154, 10.31, 13.354], [0.0, 0.039, 17.603], [0.0, 1.57, 19.641], [2.083, 3.041, 19.675], [2.098, 4.438, 17.569], [-0.0, 0.092, 21.723], [-0.0, 1.566, 23.805], [2.082, 3.038, 23.819], [2.077, 4.522, 21.748], [-0.0, 0.095, 25.888], [-0.0, 1.564, 27.97], [2.082, 3.034, 27.984], [2.082, 4.505, 25.903], [-0.0, 0.101, 30.056], [-0.0, 1.516, 32.161], [2.082, 2.947, 32.076], [2.081, 4.507, 30.069], [0.0, 5.832, 17.73], [0.0, 7.463, 19.672], [2.082, 8.94, 19.629], [2.106, 10.407, 17.555], [0.0, 5.999, 21.759], [-0.0, 7.458, 23.838], [2.082, 8.923, 23.822], [2.077, 10.383, 21.736], [-0.0, 5.972, 25.902], [-0.0, 7.449, 27.973], [2.082, 8.92, 27.983], [2.082, 10.395, 25.903], [-0.0, 5.98, 30.051], [-0.0, 7.417, 32.135], [2.083, 8.842, 32.077], [2.081, 10.397, 30.067], [4.161, 0.095, 17.647], [4.161, 1.584, 19.69], [6.24, 3.041, 19.675], [6.224, 4.438, 17.569], [4.161, 0.075, 21.743], [4.161, 1.564, 23.814], [6.241, 3.038, 23.819], [6.246, 4.522, 21.748], [4.161, 0.097, 25.897], [4.161, 1.562, 27.979], [6.24, 3.034, 27.984], [6.24, 4.505, 25.903], [4.161, 0.099, 30.064], [4.161, 1.512, 32.17], [6.24, 2.947, 32.076], [6.241, 4.507, 30.069], [4.161, 5.905, 17.611], [4.161, 7.463, 19.621], [6.24, 8.94, 19.629], [6.217, 10.407, 17.555], [4.161, 5.989, 21.716], [4.161, 7.451, 23.807], [6.241, 8.923, 23.822], [6.246, 10.383, 21.736], [4.161, 5.978, 25.89], [4.161, 7.445, 27.975], [6.241, 8.92, 27.983], [6.241, 10.395, 25.903], [4.161, 5.982, 30.065], [4.161, 7.408, 32.165], [6.239, 8.842, 32.077], [6.242, 10.397, 30.067]]}, "run_times": ["r²SCAN+rVV10 relaxation of a strained layer in VASP, 2 runs (4 to 32 atoms): 53 to 4,013 s each on 16 vCPUs (AMD EPYC, Intel Xeon).", "r²SCAN and HSE06 levels of a strained layer in VASP, 2 runs (4 to 32 atoms): 90 to 2,078 s each on 16 vCPUs (AMD EPYC, Intel Xeon).", "r²SCAN levels of a strained layer, without and with spin–orbit coupling, in VASP, 2 runs (4 to 32 atoms): 52 to 573 s each on 16 vCPUs (AMD EPYC, Intel Xeon).", "r²SCAN relaxation of the superlattice in VASP (128 atoms): 4,123 s on 60 vCPUs (AMD EPYC)."]}